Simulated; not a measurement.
{"formula": "SrCu4Si2", "space_group": "I4/mcm", "property": "orbital make-up of the electronic states", "method": {"name": "r²SCAN, with Löwdin's projections of the states", "program": "our DFT code", "known_error": "In our tests on 61 crystals, our DFT code and VASP agreed within 0.05 eV on a centre and 1 point on a share nine times in ten, but another choice of orbitals often changes a share by 10 to 60% of itself, and typically moves a centre by 0.1 eV, or by 0.3 for an early metal's d and 0.7 for a metal's p."}, "notes": ["Our DFT code projects the states on free atoms' orbitals, made orthogonal by Löwdin's method, and our own script averages over energy, so counts and shares are approximate.", "A shell's centre is the mean energy of the middle 80% of its filled states, over all its element's atoms, and its marks are the means around their 10% and 90% points. Its count includes its share of the bonds, so a formally empty shell has one too.", "Energies are from the Fermi level, and states are counted down to −12 eV, or −17 for Si 3p. A shell may have gaps between its marks, so its centre is a mean and needn't be a level. Weight in a distant band can pull a mark far out, and the centre too.", "Densities of states are of both spins, and are converged to about 5%, except beside narrow peaks and in dips. Those at the Fermi level are averaged over about 0.1 eV, so beside a steep edge they take in its tail.", "The rest of the states lies in shells that aren't named, such as most elements' outer s, or in no orbital, as between the atoms. Most metals' empty p shells aren't projected on, so their neighbours' counts and shares take in part of that weight.", "The empty d shell of Sr is projected on for the shares, and not for the counts.", "The d shell of Sr is wide enough to take in part of the neighbours' states, so its weight at the Fermi level can be too high."], "values": {"filled_shells": {"Cu 3d": {"electrons_per_atom": 9.7, "centre_eV": -3.48, "lower_mark_eV": -4.7, "upper_mark_eV": -2.3}, "Si 3p": {"electrons_per_atom": 3.6, "centre_eV": -3.35, "lower_mark_eV": -6.2, "upper_mark_eV": -0.6}}, "states_at_the_fermi_level_per_eV_per_atom": 0.29, "mean_states_per_eV_per_atom_in_ranges_from_the_fermi_level": {"−1.5 to 0 eV": 0.41, "−0.3 to 0 eV": 0.37, "0 to 0.3 eV": 0.25, "0 to 1.5 eV": 0.18}, "shares_at_the_fermi_level_percent": {"Si 3p": 45, "Cu 3d": 23, "Sr 4d": 16, "the rest": 16}, "states_at_the_fermi_level_per_eV_per_atom_of_its_element": {"Sr 4d": 0.32, "Cu 3d": 0.12, "Si 3p": 0.45}}, "structure": {"cell": {"a": 7.724, "c": 7.174}, "sites": [["Sr", "4a", 0, 0, 0.25], ["Cu", "16l", 0.1433, 0.6433, 0.164], ["Si", "8h", 0.3481, 0.8481, 0]], "relaxed_in": "r²SCAN", "starting_structure": "a calculated one from the Alexandria database"}, "ground_state": {"method": "r²SCAN", "program": "our DFT code", "energy_above_hull_meV_per_atom": 48, "magnetic_order": "none"}, "notes_on_the_results": {"notes": ["Within 1.5 eV of the Fermi level the density of states, per eV and atom and averaged over about 0.1 eV, is highest (0.48) at −1.20 eV. Within 1.5 eV of the Fermi level it is lowest (0.13) at +1.05 eV."]}, "run_times": {"this_property": ["Our DFT code, r²SCAN single point with density of states, 2 runs (14 atoms, 7×7×7 k-mesh, 13×13×13 k-mesh for the density of states): 19 to 34 s each on 16 vCPUs.", "Of these, the runs added for the analysis of the shells (methods run: r²SCAN) used 5.1 vCPU-minutes.", "Of these, the runs added for the analysis of the Fermi level (methods run: r²SCAN) used 9.1 vCPU-minutes.", "A calculation may also rest on runs that weren't added for it."]}}